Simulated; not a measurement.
{"formula": "UAl2Si", "space_group": "P4/mmm", "property": "Bader charges", "method": {"name": "r²SCAN, with Bader's analysis of the density", "program": "our DFT code", "known_error": "In our tests on over 100 crystals, our DFT code's and VASP's mean charges of an element differed by 0.01 e in the median, and by about 0.3 e at most, in perchlorates, where our DFT code's match a calculation with all the electrons."}, "notes": ["A Bader charge is not an oxidation state: in a salt it's usually smaller, and in an alloy it also counts how the atoms share the space.", "Our own script averages the atoms' charges, and gives any maximum of the density on a bond between two like atoms of a non-metal or metalloid to those atoms.", "Electrons between the atoms, as in an electride, count as an atom's unless the density has a maximum there.", "The values leave out spin–orbit coupling.", "The remaining notes are on the crystal's structure and ground state.", "A partly filled 5f shell has several states in r²SCAN, and a calculation can end in one that is up to 0.1 eV per atom above the lowest, with another gap and another ranking of the magnetic orders. In our tests, r²SCAN's volumes for metals with moments on uranium ran from 4% too small to 7% too large.", "DFT can miss strong correlation in the 5f bands of uranium, so the real states at the Fermi level may be quite different.", "r²SCAN can give a metal moments that are too large, or that the real one lacks, and can choose the wrong order."], "caution": "The crystal's structure or ground state is in some doubt; see the notes after the results.", "structure": {"cell": {"a": 4.121, "c": 4.304}, "sites": [["U", "1a", 0, 0, 0], ["Al", "2e", 0, 0.5, 0.5], ["Si", "1c", 0.5, 0.5, 0]], "relaxed_in": "r²SCAN", "starting_structure": "a calculated one from the Alexandria database"}, "values": {"mean_charges_e": {"U": 0.74, "Al": 0.21, "Si": -1.17}, "mean_basin_volumes_Å3": {"U": 21.6, "Al": 15.1, "Si": 21.4}}, "ground_state": {"method": "r²SCAN", "program": "our DFT code", "energy_above_hull_meV_per_atom": 0, "magnetic_order": "antiferromagnetic"}, "notes_on_the_results": {"notes": ["The remaining notes are on the crystal's structure and ground state.", "The ground state's moments on uranium are the spins alone, without the orbital moments that spin–orbit coupling brings. The real moments on uranium, and their order, may be quite different, and in many such metals they vanish."]}, "run_times": {"this_property": ["Our DFT code, r²SCAN single point with Bader charges (8 atoms, 600 k-points, spin-polarised): 37 s on 4 vCPUs (AMD EPYC)."]}}